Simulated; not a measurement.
{"formula": "Ba3Pt2Cu", "space_group": "Pnma", "property": "Bader charges", "method": {"name": "r²SCAN, with Bader's analysis of the density", "program": "our DFT code", "known_error": "In our tests on over 100 crystals, our DFT code's and VASP's mean charges of an element differed by 0.01 e in the median, and by about 0.3 e at most, in perchlorates, where our DFT code's match a calculation with all the electrons."}, "notes": ["Sites are numbered by element in the order of the structure's list, and are given only where an element's atoms differ by 0.05 e or more.", "A Bader charge is not an oxidation state: in a salt it's usually smaller, and in an alloy it also counts how the atoms share the space.", "Our own script averages the atoms' charges, and gives any maximum of the density on a bond between two like atoms of a non-metal or metalloid to those atoms.", "Electrons between the atoms, as in an electride, count as an atom's unless the density has a maximum there.", "The values leave out spin–orbit coupling."], "structure": {"cell": {"a": 12.455, "b": 4.548, "c": 12.809}, "sites": [["Ba", "4c", 0.0593, 0.25, 0.1213], ["Ba", "4c", 0.2007, 0.25, 0.8042], ["Ba", "4c", 0.3803, 0.25, 0.0545], ["Pt", "4c", 0.3047, 0.25, 0.4762], ["Pt", "4c", 0.4631, 0.25, 0.82], ["Cu", "4c", 0.1262, 0.25, 0.3654]], "relaxed_in": "r²SCAN", "starting_structure": "a calculated one from the Alexandria database"}, "values": {"mean_charges_e": {"Ba": 1.15, "Pt": -1.56, "Cu": -0.31}, "charges_of_unlike_sites_e": {"Pt1": -1.65, "Pt2": -1.48}, "mean_basin_volumes_Å3": {"Ba": 29.6, "Pt": 36.7, "Cu": 19.4}}, "ground_state": {"method": "r²SCAN", "program": "our DFT code", "energy_above_hull_meV_per_atom": 40, "magnetic_order": "none"}, "run_times": {"this_property": ["Our DFT code, r²SCAN single point with Bader charges (24 atoms, 126 k-points): 87 s on 16 vCPUs (Intel Xeon)."]}}